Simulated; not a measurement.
{"material": "amorphous Be₀.₈Ti₀.₂O₁.₂ on monolayer MoS₂", "family": "amorphous insulators on monolayer channels", "design": {"channel": "MoS2", "host": "Be", "guest": "Ti", "share": 0.2, "nitrogen": 0}, "what": "one cell of amorphous Be₀.₈Ti₀.₂O₁.₂", "formula": "Be48Ti12O72", "method": "Quenched from the melt with the learned potential PET-MAD, which also gave the vibrations, and relaxed with its cell in r²SCAN (our DFT code). The gap with vibrations is from one snapshot, so its difference from the gap at rest is noisy. A gap is at Γ. It passes over one filled level for every 20 anions, and up to as many empty ones that are spread over fewer than ten atoms. The optical permittivity is from r²SCAN in VASP.", "check_against_measurements": {"summary": "This method failed its check, against 20 barriers for holes by photoemission on MoS₂ and WS₂ of one or more layers. A change of insulator was 1.31 eV off (root mean square), where 0.5 was allowed and predicting no change gives 1.28. The values were 1.0 eV off, and the worst, one each of TiO₂ and ZnO, 2.5 eV. Three changes of channel on silica were 0.95 eV off, against 0.57. Six conduction edges by internal photoemission were from 0.4 eV too low to 1.4 eV too high. These figures are from before hydrogen was tethered to the anions in the melt. The channel's gap, which the barrier for electrons subtracts, is unchecked, as are the density, the permittivity and the bonds.", "properties": {}}, "caveats": ["By our own rule, a cell is partly crystallised if its cations' strongest Bragg peak is over half a perfect crystal's. Glassy ones have 0.15 to 0.4 of it, and some lie between.", "The hybrid's gaps of these glasses can miss those of real films by about 2 eV either way. Silica's is 9.9 eV against a measured 8.9 (Afanas'ev and Stesmans, 2000)."], "quench_ps": 15.3, "partly_crystallised": false, "density_g_cm3": 2.714, "optical_permittivity_zz": 3.162, "gap_ev": {"r2scan": 3.698, "hse06": 5.017, "dielectric_dependent_pbe0": 6.476, "dielectric_dependent_pbe0_with_vibrations": 5.997}, "cations": {"Be": {"anions_around": 3.583, "median_bond_angstrom": 1.606}, "Ti": {"anions_around": 5.25, "median_bond_angstrom": 1.908}}, "largest_force_left_ev_angstrom": 0.05, "structure_from_learned_potential": {"lattice_angstrom": [[11.002, 0.0, 0.0], [0.0, 11.002, 0.0], [0.0, 0.0, 11.002]], "sites_fractional": [["O", 0.4638, 0.0011, 0.9403], ["Be", 0.9892, 0.9447, 0.683], ["Be", 0.1498, 0.8423, 0.4228], ["Ti", 0.4735, 0.4879, 0.9089], ["O", 0.8321, 0.4627, 0.741], ["O", 0.0044, 0.3459, 0.1749], ["O", 0.0454, 0.054, 0.5981], ["O", 0.3125, 0.6047, 0.0955], ["Be", 0.878, 0.3402, 0.1153], ["O", 0.0447, 0.1845, 0.3678], ["Be", 0.9397, 0.7336, 0.4977], ["O", 0.5947, 0.1784, 0.0104], ["O", 0.4992, 0.7243, 0.2342], ["Be", 0.3462, 0.1398, 0.2034], ["O", 0.8441, 0.9965, 0.7073], ["O", 0.9277, 0.865, 0.5624], ["Ti", 0.9268, 0.6051, 0.064], ["Ti", 0.3343, 0.4836, 0.4973], ["Be", 0.359, 0.2941, 0.6935], ["O", 0.4677, 0.4884, 0.2507], ["O", 0.464, 0.9836, 0.5747], ["O", 0.2296, 0.0799, 0.2373], ["Be", 0.5153, 0.97, 0.7066], ["O", 0.7251, 0.8305, 0.2294], ["O", 0.2838, 0.8584, 0.4611], ["Be", 0.1975, 0.8455, 0.0376], ["O", 0.3375, 0.341, 0.4107], ["O", 0.0192, 0.0995, 0.166], ["Be", 0.0702, 0.1725, 0.8967], ["Be", 0.566, 0.0701, 0.3263], ["Be", 0.1747, 0.0825, 0.3715], ["Be", 0.7231, 0.348, 0.494], ["O", 0.8397, 0.7232, 0.9805], ["Ti", 0.4963, 0.3292, 0.3105], ["Be", 0.8118, 0.7127, 0.2794], ["O", 0.9985, 0.3659, 0.5332], ["Be", 0.118, 0.7644, 0.8434], ["Be", 0.3557, 0.4744, 0.1411], ["O", 0.1244, 0.7399, 0.989], ["Be", 0.3376, 0.9444, 0.9563], ["O", 0.202, 0.666, 0.7769], ["O", 0.6635, 0.619, 0.6784], ["Be", 0.1829, 0.6179, 0.0385], ["Be", 0.6873, 0.1984, 0.1404], ["Be", 0.1183, 0.3845, 0.6183], ["O", 0.7796, 0.4853, 0.4951], ["O", 0.6649, 0.3601, 0.637], ["Ti", 0.2928, 0.3052, 0.9775], ["O", 0.4394, 0.3949, 0.0381], ["Be", 0.7278, 0.5995, 0.417], ["O", 0.0846, 0.7261, 0.4589], ["O", 0.1255, 0.2779, 0.9724], ["O", 0.4175, 0.4359, 0.6346], ["Be", 0.9172, 0.4797, 0.5229], ["O", 0.7092, 0.9554, 0.9122], ["Be", 0.7564, 0.1265, 0.3953], ["Be", 0.7332, 0.4993, 0.6399], ["Be", 0.1069, 0.389, 0.0854], ["Be", 0.9875, 0.0521, 0.3076], ["Be", 0.3433, 0.9801, 0.4976], ["O", 0.6729, 0.869, 0.565], ["Be", 0.1492, 0.056, 0.1256], ["O", 0.4062, 0.7153, 0.6136], ["O", 0.861, 0.0207, 0.3667], ["O", 0.5828, 0.8147, 0.0222], ["O", 0.5704, 0.5746, 0.035], ["O", 0.0773, 0.5239, 0.0335], ["O", 0.5226, 0.8475, 0.7714], ["O", 0.8169, 0.4677, 0.0795], ["Be", 0.7341, 0.3639, 0.7698], ["Be", 0.5306, 0.3511, 0.5837], ["O", 0.1493, 0.1104, 0.7995], ["O", 0.9456, 0.1054, 0.9282], ["Ti", 0.8055, 0.0753, 0.8426], ["O", 0.5394, 0.9294, 0.3527], ["Be", 0.1923, 0.5207, 0.8], ["O", 0.8207, 0.2169, 0.0977], ["O", 0.4293, 0.6586, 0.8851], ["O", 0.9675, 0.5938, 0.5952], ["O", 0.0584, 0.88, 0.7901], ["O", 0.4041, 0.2554, 0.8296], ["O", 0.3562, 0.1665, 0.0652], ["O", 0.6294, 0.0963, 0.4709], ["O", 0.8418, 0.973, 0.11], ["O", 0.219, 0.2689, 0.6274], ["Be", 0.7792, 0.9774, 0.244], ["O", 0.3567, 0.624, 0.4077], ["Be", 0.588, 0.8271, 0.2753], ["O", 0.1843, 0.5077, 0.549], ["Be", 0.5388, 0.1206, 0.5873], ["Be", 0.1542, 0.9744, 0.8438], ["Ti", 0.3593, 0.753, 0.7736], ["O", 0.8131, 0.2494, 0.4387], ["O", 0.2744, 0.0973, 0.4703], ["O", 0.0842, 0.4485, 0.7481], ["Be", 0.036, 0.2274, 0.234], ["O", 0.2458, 0.3803, 0.1294], ["O", 0.9283, 0.676, 0.2016], ["O", 0.4455, 0.2272, 0.5906], ["O", 0.2967, 0.4557, 0.8722], ["O", 0.8286, 0.7022, 0.418], ["Ti", 0.7523, 0.847, 0.0436], ["Be", 0.0958, 0.6166, 0.5404], ["Be", 0.3161, 0.2256, 0.5098], ["O", 0.1784, 0.9828, 0.0063], ["Be", 0.566, 0.9038, 0.9056], ["O", 0.5858, 0.6477, 0.448], ["Be", 0.4739, 0.1086, 0.0212], ["Be", 0.3445, 0.739, 0.487], ["Be", 0.9856, 0.9793, 0.4889], ["O", 0.6838, 0.0927, 0.2468], ["O", 0.4593, 0.1639, 0.283], ["O", 0.7128, 0.5829, 0.2671], ["Be", 0.9532, 0.2605, 0.4533], ["Be", 0.9603, 0.5042, 0.7167], ["Ti", 0.5842, 0.725, 0.5994], ["O", 0.6031, 0.3963, 0.8515], ["Be", 0.4839, 0.6202, 0.3347], ["O", 0.6342, 0.3272, 0.2006], ["Be", 0.8, 0.9066, 0.6067], ["Ti", 0.4502, 0.7145, 0.0756], ["Ti", 0.5725, 0.2215, 0.8513], ["O", 0.7508, 0.2299, 0.8204], ["Be", 0.1397, 0.14, 0.6617], ["Be", 0.5857, 0.9562, 0.4849], ["O", 0.581, 0.3583, 0.4418], ["O", 0.0819, 0.9608, 0.3789], ["Ti", 0.657, 0.4883, 0.1504], ["Be", 0.9039, 0.1012, 0.0742], ["O", 0.2846, 0.8929, 0.828], ["O", 0.5822, 0.0932, 0.731], ["O", 0.3367, 0.8381, 0.0581]]}, "structure_after_r2scan": {"lattice_angstrom": [[10.904, 0.057, -0.27], [0.057, 11.012, -0.13], [-0.27, -0.13, 11.009]], "sites_fractional": [["O", 0.464, 0.9993, 0.9386], ["Be", 0.9888, 0.9528, 0.6747], ["Be", 0.1512, 0.8441, 0.4324], ["Ti", 0.4691, 0.4887, 0.9063], ["O", 0.8355, 0.4662, 0.7553], ["O", 0.0065, 0.3454, 0.1719], ["O", 0.0442, 0.0587, 0.5927], ["O", 0.313, 0.6058, 0.09], ["Be", 0.8746, 0.3367, 0.1164], ["O", 0.0444, 0.1862, 0.3644], ["Be", 0.9496, 0.7315, 0.5085], ["O", 0.5933, 0.1801, 0.0119], ["O", 0.4987, 0.7235, 0.2359], ["Be", 0.3452, 0.1362, 0.1986], ["O", 0.8418, 0.0046, 0.7004], ["O", 0.9261, 0.8697, 0.5575], ["Ti", 0.9157, 0.5942, 0.0637], ["Ti", 0.3337, 0.4861, 0.501], ["Be", 0.3619, 0.2955, 0.6931], ["O", 0.4681, 0.4884, 0.2493], ["O", 0.4698, 0.9853, 0.5746], ["O", 0.2315, 0.0747, 0.2329], ["Be", 0.5211, 0.9698, 0.7069], ["O", 0.7266, 0.8283, 0.2334], ["O", 0.2912, 0.8588, 0.4508], ["Be", 0.1977, 0.8426, 0.0248], ["O", 0.3358, 0.3417, 0.4134], ["O", 0.0182, 0.0966, 0.1641], ["Be", 0.0616, 0.1727, 0.8976], ["Be", 0.5656, 0.0695, 0.327], ["Be", 0.1794, 0.0765, 0.3665], ["Be", 0.7266, 0.3505, 0.4987], ["O", 0.8342, 0.7146, 0.9769], ["Ti", 0.4925, 0.3298, 0.3127], ["Be", 0.8141, 0.7089, 0.2828], ["O", 0.0021, 0.3742, 0.525], ["Be", 0.1138, 0.7642, 0.825], ["Be", 0.3576, 0.4764, 0.1371], ["O", 0.1332, 0.7342, 0.9659], ["Be", 0.3397, 0.9417, 0.9533], ["O", 0.1871, 0.6664, 0.7423], ["O", 0.6647, 0.6199, 0.6823], ["Be", 0.1803, 0.6156, 0.0292], ["Be", 0.6859, 0.1967, 0.1492], ["Be", 0.1208, 0.3862, 0.6152], ["O", 0.7817, 0.4879, 0.5042], ["O", 0.6713, 0.3605, 0.6415], ["Ti", 0.2889, 0.3058, 0.9743], ["O", 0.4396, 0.3964, 0.0356], ["Be", 0.7312, 0.5984, 0.4208], ["O", 0.099, 0.7332, 0.4917], ["O", 0.1196, 0.2819, 0.9701], ["O", 0.423, 0.4366, 0.6398], ["Be", 0.9245, 0.4917, 0.5231], ["O", 0.7108, 0.9466, 0.9094], ["Be", 0.7578, 0.1269, 0.3993], ["Be", 0.7379, 0.5006, 0.6472], ["Be", 0.1049, 0.3898, 0.0839], ["Be", 0.9883, 0.0544, 0.3057], ["Be", 0.35, 0.9797, 0.4908], ["O", 0.6722, 0.8647, 0.5659], ["Be", 0.1446, 0.0487, 0.1224], ["O", 0.4029, 0.7086, 0.6074], ["O", 0.8651, 0.0224, 0.3695], ["O", 0.5821, 0.8139, 0.0223], ["O", 0.566, 0.5764, 0.0358], ["O", 0.0716, 0.5262, 0.0356], ["O", 0.5204, 0.8465, 0.7689], ["O", 0.8066, 0.4601, 0.0812], ["Be", 0.7389, 0.3662, 0.7765], ["Be", 0.5343, 0.3517, 0.5878], ["O", 0.1428, 0.1134, 0.8011], ["O", 0.9388, 0.1028, 0.9297], ["Ti", 0.7959, 0.0715, 0.8381], ["O", 0.5394, 0.9305, 0.3513], ["Be", 0.1924, 0.5221, 0.7875], ["O", 0.8175, 0.213, 0.106], ["O", 0.4205, 0.6604, 0.8791], ["O", 0.9713, 0.6006, 0.6108], ["O", 0.0533, 0.8834, 0.7823], ["O", 0.4032, 0.258, 0.8303], ["O", 0.3531, 0.1659, 0.0611], ["O", 0.635, 0.0949, 0.4765], ["O", 0.8392, 0.9703, 0.1145], ["O", 0.2219, 0.2669, 0.6265], ["Be", 0.7788, 0.9746, 0.2463], ["O", 0.3525, 0.6186, 0.4008], ["Be", 0.5898, 0.8264, 0.2768], ["O", 0.1896, 0.5102, 0.5606], ["Be", 0.546, 0.1208, 0.5902], ["Be", 0.1477, 0.9771, 0.8436], ["Ti", 0.3612, 0.7577, 0.7651], ["O", 0.813, 0.2516, 0.4397], ["O", 0.2806, 0.0971, 0.4659], ["O", 0.0847, 0.4425, 0.7472], ["Be", 0.0362, 0.2269, 0.2314], ["O", 0.2481, 0.383, 0.126], ["O", 0.9238, 0.6728, 0.1997], ["O", 0.4519, 0.2276, 0.5943], ["O", 0.2924, 0.4608, 0.8701], ["O", 0.8391, 0.694, 0.4204], ["Ti", 0.7526, 0.8411, 0.0443], ["Be", 0.1149, 0.6357, 0.5953], ["Be", 0.3179, 0.2257, 0.509], ["O", 0.1701, 0.9795, 0.0005], ["Be", 0.5668, 0.9018, 0.907], ["O", 0.5866, 0.6457, 0.448], ["Be", 0.4719, 0.1108, 0.0161], ["Be", 0.3374, 0.734, 0.4797], ["Be", 0.9793, 0.9818, 0.4805], ["O", 0.6822, 0.0906, 0.2508], ["O", 0.4587, 0.1642, 0.2832], ["O", 0.7118, 0.5785, 0.2704], ["Be", 0.9548, 0.2649, 0.4489], ["Be", 0.961, 0.5053, 0.7237], ["Ti", 0.5834, 0.723, 0.5992], ["O", 0.6027, 0.3997, 0.8543], ["Be", 0.4805, 0.619, 0.3338], ["O", 0.6309, 0.3242, 0.2078], ["Be", 0.8003, 0.9074, 0.6025], ["Ti", 0.4491, 0.7147, 0.0758], ["Ti", 0.5753, 0.2273, 0.8555], ["O", 0.7515, 0.2345, 0.8311], ["Be", 0.1382, 0.1434, 0.6626], ["Be", 0.5878, 0.9556, 0.4852], ["O", 0.5802, 0.361, 0.4463], ["O", 0.0827, 0.9588, 0.3765], ["Ti", 0.6486, 0.4831, 0.1545], ["Be", 0.8985, 0.0972, 0.0748], ["O", 0.2814, 0.8922, 0.8237], ["O", 0.5919, 0.0904, 0.7382], ["O", 0.3375, 0.8415, 0.0548]]}, "run_times": ["r²SCAN and HSE06 on the channel in our DFT code, 2 runs (3 to 12 atoms): 8 to 30 s each on 16 vCPUs (AMD EPYC, Intel Xeon).", "melt, quench and vibrations of the glass with PET-MAD, 6 runs (132 atoms): 2,782 to 10,249 s each on 4 vCPUs (AMD EPYC).", "r²SCAN relaxation of the glass in our DFT code, 6 runs (132 atoms): 163 to 365 s each on 16 vCPUs (AMD EPYC, Intel Xeon).", "levels of the glass in our DFT code, once with HSE06 and twice with dielectric-dependent PBE0, 6 runs (132 atoms): 193 to 381 s each on 16 vCPUs (AMD EPYC).", "melt and quench of the film with PET-MAD, 16 runs (166 atoms): 1,348 to 3,224 s each on 4 vCPUs (AMD EPYC, Intel Xeon).", "relaxation of the sheet on the film with PET-MAD and D3, 16 runs (202 atoms): 436 to 1,002 s each on 4 vCPUs (AMD EPYC, Intel Xeon).", "r²SCAN+rVV10 relaxation of the stack in our DFT code, 16 runs (202 atoms): 57 to 118 s each on 16 vCPUs (AMD EPYC, Intel Xeon)."]}